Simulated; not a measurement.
{"material": "amorphous Ti₀.₇Ca₀.₃O₁.₇ on 4H-SiC", "family": "amorphous insulators on GaN and silicon carbide", "design": {"channel": "4H-SiC", "host": "Ti", "guest": "Ca", "share": 0.3, "nitrogen": 0}, "what": "one periodic stack of amorphous Ti₀.₇Ca₀.₃O₁.₇ and 4H-SiC(0001), with two interfaces", "formula": "Ca11Ti26C120H24O75Si120", "method": "Quenched from the melt with the learned potential PET-MAD, and partly relaxed in r²SCAN with the channel's inner planes held. The barriers use this stack's line-up, HSE06 edges for the channel, and dielectric-dependent PBE0 edges for the vibrating glass. The channel is two mirrored halves, whose backs are capped with hydrogen and face each other across a gap.", "check_against_measurements": {"summary": "Barriers for holes were compared with 18 photoemission values from three groups, mostly of simple oxides on GaN. A change of insulator within one group's values was 0.63 eV off, against 1.03 eV for predicting no change, but among the metal oxides alone it was hardly better than predicting no change. Barriers for electrons failed the same check (1.6 eV off, no better than no change), and oxynitrides, the interface's own dipole and the other properties are unchecked.", "properties": {"barrier for holes": {"bar": "missed, with an error in a change of 0.63 eV, where 0.5 was allowed and predicting no change gives 1.03", "least_change_taken_as_resolved": "0.65 eV"}}, "failed": {"barrier for electrons": "an error in a change of 1.63 eV, against a bar of 0.50 and 1.60 for predicting no change"}}, "known_limit": "Against 12 measured cases on GaN and SiC, ten of this method's conduction edges were within about 0.8 eV, as often high as low. MgO's was about 3 eV too low, and that of an oxide of Al and Ti 1.5 eV too high. So a change in the barrier for electrons between insulators was no better than predicting none.", "caveats": ["By our own rule, a cell is partly crystallised if its cations' strongest Bragg peak is over half a perfect crystal's. Glassy ones have 0.15 to 0.4 of it, and some lie between.", "The hybrid's gaps of these glasses can miss those of real films by about 2 eV either way. Silica's is 9.9 eV against a measured 8.9 (Afanas'ev and Stesmans, 2000), and MgO's barriers on GaN are 2.3 eV for holes and 0.1 for electrons, against a measured 1.2 and 2.8 (Supardan and colleagues, 2019)."], "quench_ps": 13.8, "partly_crystallised": false, "strongest_bragg_peak_of_the_cations": 0.291, "barriers_ev": {"electrons": -0.57, "holes": 2.54}, "r2scan_gap_at_one_k_point_ev": 1.422, "largest_force_left_ev_angstrom": 0.059, "structure_from_learned_potential": {"lattice_angstrom": [[9.228, 5.328, 0.0], [-9.228, 5.328, 0.0], [0.0, 0.0, 46.749]], "sites_fractional": [["Si", 0.9993, 0.503, 0.5874], ["Si", 0.1664, 0.8315, 0.5858], ["Si", 0.999, 0.0007, 0.5885], ["Si", 0.1622, 0.332, 0.5867], ["Si", 0.3313, 0.666, 0.5857], ["Si", 0.3275, 0.165, 0.588], ["Si", 0.4956, 0.5022, 0.5838], ["Si", 0.6652, 0.834, 0.5849], ["Si", 0.5001, 0.0041, 0.5859], ["Si", 0.6666, 0.3371, 0.5867], ["Si", 0.8324, 0.6671, 0.5866], ["Si", 0.8265, 0.1633, 0.5867], ["C", 0.1654, 0.6653, 0.5723], ["C", 0.332, 0.0005, 0.5732], ["C", 0.1633, 0.1659, 0.5732], ["C", 0.3282, 0.4994, 0.5719], ["C", 0.4984, 0.8343, 0.5729], ["C", 0.4967, 0.3333, 0.5735], ["C", 0.6672, 0.6683, 0.5723], ["C", 0.8325, 0.9999, 0.573], ["C", 0.6653, 0.1693, 0.5724], ["C", 0.834, 0.5029, 0.5732], ["C", 0.9988, 0.8337, 0.5738], ["C", 0.9946, 0.333, 0.5741], ["Si", 0.1662, 0.666, 0.5323], ["Si", 0.3331, 0.0003, 0.5327], ["Si", 0.166, 0.1663, 0.5329], ["Si", 0.3319, 0.4995, 0.532], ["Si", 0.4996, 0.8336, 0.5323], ["Si", 0.4989, 0.3327, 0.5328], ["Si", 0.6674, 0.6672, 0.532], ["Si", 0.8337, 0.0002, 0.5326], ["Si", 0.6666, 0.1673, 0.5324], ["Si", 0.8338, 0.5007, 0.5326], ["Si", 0.9997, 0.8336, 0.5329], ["Si", 0.9987, 0.3332, 0.533], ["C", 0.1667, 0.5, 0.519], ["C", 0.3333, 0.8333, 0.519], ["C", 0.1667, 1.0, 0.519], ["C", 0.3333, 0.3333, 0.519], ["C", 0.5, 0.6667, 0.519], ["C", 0.5, 0.1667, 0.519], ["C", 0.6667, 0.5, 0.519], ["C", 0.8333, 0.8333, 0.519], ["C", 0.6667, 1.0, 0.519], ["C", 0.8333, 0.3333, 0.519], ["C", 0.0, 0.6667, 0.519], ["C", 0.0, 0.1667, 0.519], ["Si", 0.1667, 0.5, 0.4785], ["Si", 0.3333, 0.8333, 0.4785], ["Si", 0.1667, 1.0, 0.4785], ["Si", 0.3333, 0.3333, 0.4785], ["Si", 0.5, 0.6667, 0.4785], ["Si", 0.5, 0.1667, 0.4785], ["Si", 0.6667, 0.5, 0.4785], ["Si", 0.8333, 0.8333, 0.4785], ["Si", 0.6667, 1.0, 0.4785], ["Si", 0.8333, 0.3333, 0.4785], ["Si", 0.0, 0.6667, 0.4785], ["Si", 0.0, 0.1667, 0.4785], ["C", 0.1667, 0.6667, 0.465], ["C", 0.3333, 0.0, 0.465], ["C", 0.1667, 0.1667, 0.465], ["C", 0.3333, 0.5, 0.465], ["C", 0.5, 0.8333, 0.465], ["C", 0.5, 0.3333, 0.465], ["C", 0.6667, 0.6667, 0.465], ["C", 0.8333, 0.0, 0.465], ["C", 0.6667, 0.1667, 0.465], ["C", 0.8333, 0.5, 0.465], ["C", 0.0, 0.8333, 0.465], ["C", 0.0, 0.3333, 0.465], ["Si", 0.1667, 0.6667, 0.4246], ["Si", 0.3333, 0.0, 0.4246], ["Si", 0.1667, 0.1667, 0.4246], ["Si", 0.3333, 0.5, 0.4246], ["Si", 0.5, 0.8333, 0.4246], ["Si", 0.5, 0.3333, 0.4246], ["Si", 0.6667, 0.6667, 0.4246], ["Si", 0.8333, 0.0, 0.4246], ["Si", 0.6667, 0.1667, 0.4246], ["Si", 0.8333, 0.5, 0.4246], ["Si", 0.0, 0.8333, 0.4246], ["Si", 0.0, 0.3333, 0.4246], ["C", 1.0, 0.5, 0.4113], ["C", 0.1667, 0.8333, 0.4113], ["C", 0.0, 0.0, 0.4113], ["C", 0.1667, 0.3333, 0.4113], ["C", 0.3333, 0.6667, 0.4113], ["C", 0.3333, 0.1667, 0.4113], ["C", 0.5, 0.5, 0.4113], ["C", 0.6667, 0.8333, 0.4113], ["C", 0.5, 1.0, 0.4113], ["C", 0.6667, 0.3333, 0.4113], ["C", 0.8333, 0.6667, 0.4113], ["C", 0.8333, 0.1667, 0.4113], ["Si", 1.0, 0.5, 0.3708], ["Si", 0.1667, 0.8333, 0.3708], ["Si", 0.0, 0.0, 0.3708], ["Si", 0.1667, 0.3333, 0.3708], ["Si", 0.3333, 0.6667, 0.3708], ["Si", 0.3333, 0.1667, 0.3708], ["Si", 0.5, 0.5, 0.3708], ["Si", 0.6667, 0.8333, 0.3708], ["Si", 0.5, 1.0, 0.3708], ["Si", 0.6667, 0.3333, 0.3708], ["Si", 0.8333, 0.6667, 0.3708], ["Si", 0.8333, 0.1667, 0.3708], ["C", 0.1667, 0.6667, 0.3573], ["C", 0.3333, 0.0, 0.3573], ["C", 0.1667, 0.1667, 0.3573], ["C", 0.3333, 0.5, 0.3573], ["C", 0.5, 0.8333, 0.3573], ["C", 0.5, 0.3333, 0.3573], ["C", 0.6667, 0.6667, 0.3573], ["C", 0.8333, 0.0, 0.3573], ["C", 0.6667, 0.1667, 0.3573], ["C", 0.8333, 0.5, 0.3573], ["C", 0.0, 0.8333, 0.3573], ["C", 0.0, 0.3333, 0.3573], ["H", 0.1667, 0.6667, 0.3344], ["H", 0.3333, 0.0, 0.3344], ["H", 0.1667, 0.1667, 0.3344], ["H", 0.3333, 0.5, 0.3344], ["H", 0.5, 0.8333, 0.3344], ["H", 0.5, 0.3333, 0.3344], ["H", 0.6667, 0.6667, 0.3344], ["H", 0.8333, 0.0, 0.3344], ["H", 0.6667, 0.1667, 0.3344], ["H", 0.8333, 0.5, 0.3344], ["H", 0.0, 0.8333, 0.3344], ["H", 0.0, 0.3333, 0.3344], ["Si", 0.0017, 0.5047, 0.0002], ["Si", 0.1661, 0.8362, 0.9988], ["Si", 0.9996, 0.0019, 0.9987], ["Si", 0.1695, 0.337, 0.9994], ["Si", 0.3295, 0.6683, 0.0001], ["Si", 0.3351, 0.1711, 0.9992], ["Si", 0.5016, 0.5057, 0.0007], ["Si", 0.6671, 0.8416, 0.9985], ["Si", 0.499, 0.0068, 0.9995], ["Si", 0.6677, 0.3393, 0.0009], ["Si", 0.8337, 0.6718, 0.001], ["Si", 0.8346, 0.1754, 0.9996], ["C", 0.1655, 0.6695, 0.0138], ["C", 0.3333, 0.0047, 0.0132], ["C", 0.1678, 0.1693, 0.0126], ["C", 0.3344, 0.5034, 0.0136], ["C", 0.4982, 0.8378, 0.0124], ["C", 0.5005, 0.3374, 0.0136], ["C", 0.6667, 0.6732, 0.0135], ["C", 0.8343, 0.0067, 0.0126], ["C", 0.6671, 0.1716, 0.0135], ["C", 0.8345, 0.5037, 0.0137], ["C", 0.9997, 0.8368, 0.0135], ["C", 0.0027, 0.3377, 0.0133], ["Si", 0.1664, 0.6672, 0.0538], ["Si", 0.3332, 0.0008, 0.0535], ["Si", 0.1668, 0.1668, 0.0533], ["Si", 0.3334, 0.5005, 0.0538], ["Si", 0.4996, 0.8342, 0.0532], ["Si", 0.4998, 0.3336, 0.0539], ["Si", 0.6666, 0.6683, 0.0537], ["Si", 0.8336, 0.0011, 0.0532], ["Si", 0.6666, 0.1672, 0.0538], ["Si", 0.8338, 0.5007, 0.054], ["Si", 0.0001, 0.8342, 0.0536], ["Si", 0.0007, 0.3339, 0.0537], ["C", 0.1667, 0.5, 0.0672], ["C", 0.3333, 0.8333, 0.0672], ["C", 0.1667, 1.0, 0.0672], ["C", 0.3333, 0.3333, 0.0672], ["C", 0.5, 0.6667, 0.0672], ["C", 0.5, 0.1667, 0.0672], ["C", 0.6667, 0.5, 0.0672], ["C", 0.8333, 0.8333, 0.0672], ["C", 0.6667, 1.0, 0.0672], ["C", 0.8333, 0.3333, 0.0672], ["C", 0.0, 0.6667, 0.0672], ["C", 0.0, 0.1667, 0.0672], ["Si", 0.1667, 0.5, 0.1077], ["Si", 0.3333, 0.8333, 0.1077], ["Si", 0.1667, 1.0, 0.1077], ["Si", 0.3333, 0.3333, 0.1077], ["Si", 0.5, 0.6667, 0.1077], ["Si", 0.5, 0.1667, 0.1077], ["Si", 0.6667, 0.5, 0.1077], ["Si", 0.8333, 0.8333, 0.1077], ["Si", 0.6667, 1.0, 0.1077], ["Si", 0.8333, 0.3333, 0.1077], ["Si", 0.0, 0.6667, 0.1077], ["Si", 0.0, 0.1667, 0.1077], ["C", 0.1667, 0.6667, 0.1212], ["C", 0.3333, 0.0, 0.1212], ["C", 0.1667, 0.1667, 0.1212], ["C", 0.3333, 0.5, 0.1212], ["C", 0.5, 0.8333, 0.1212], ["C", 0.5, 0.3333, 0.1212], ["C", 0.6667, 0.6667, 0.1212], ["C", 0.8333, 0.0, 0.1212], ["C", 0.6667, 0.1667, 0.1212], ["C", 0.8333, 0.5, 0.1212], ["C", 0.0, 0.8333, 0.1212], ["C", 0.0, 0.3333, 0.1212], ["Si", 0.1667, 0.6667, 0.1616], ["Si", 0.3333, 0.0, 0.1616], ["Si", 0.1667, 0.1667, 0.1616], ["Si", 0.3333, 0.5, 0.1616], ["Si", 0.5, 0.8333, 0.1616], ["Si", 0.5, 0.3333, 0.1616], ["Si", 0.6667, 0.6667, 0.1616], ["Si", 0.8333, 0.0, 0.1616], ["Si", 0.6667, 0.1667, 0.1616], ["Si", 0.8333, 0.5, 0.1616], ["Si", 0.0, 0.8333, 0.1616], ["Si", 0.0, 0.3333, 0.1616], ["C", 1.0, 0.5, 0.1749], ["C", 0.1667, 0.8333, 0.1749], ["C", 0.0, 0.0, 0.1749], ["C", 0.1667, 0.3333, 0.1749], ["C", 0.3333, 0.6667, 0.1749], ["C", 0.3333, 0.1667, 0.1749], ["C", 0.5, 0.5, 0.1749], ["C", 0.6667, 0.8333, 0.1749], ["C", 0.5, 1.0, 0.1749], ["C", 0.6667, 0.3333, 0.1749], ["C", 0.8333, 0.6667, 0.1749], ["C", 0.8333, 0.1667, 0.1749], ["Si", 1.0, 0.5, 0.2154], ["Si", 0.1667, 0.8333, 0.2154], ["Si", 0.0, 0.0, 0.2154], ["Si", 0.1667, 0.3333, 0.2154], ["Si", 0.3333, 0.6667, 0.2154], ["Si", 0.3333, 0.1667, 0.2154], ["Si", 0.5, 0.5, 0.2154], ["Si", 0.6667, 0.8333, 0.2154], ["Si", 0.5, 1.0, 0.2154], ["Si", 0.6667, 0.3333, 0.2154], ["Si", 0.8333, 0.6667, 0.2154], ["Si", 0.8333, 0.1667, 0.2154], ["C", 0.1667, 0.6667, 0.2289], ["C", 0.3333, 0.0, 0.2289], ["C", 0.1667, 0.1667, 0.2289], ["C", 0.3333, 0.5, 0.2289], ["C", 0.5, 0.8333, 0.2289], ["C", 0.5, 0.3333, 0.2289], ["C", 0.6667, 0.6667, 0.2289], ["C", 0.8333, 0.0, 0.2289], ["C", 0.6667, 0.1667, 0.2289], ["C", 0.8333, 0.5, 0.2289], ["C", 0.0, 0.8333, 0.2289], ["C", 0.0, 0.3333, 0.2289], ["H", 0.1667, 0.6667, 0.2518], ["H", 0.3333, 0.0, 0.2518], ["H", 0.1667, 0.1667, 0.2518], ["H", 0.3333, 0.5, 0.2518], ["H", 0.5, 0.8333, 0.2518], ["H", 0.5, 0.3333, 0.2518], ["H", 0.6667, 0.6667, 0.2518], ["H", 0.8333, 0.0, 0.2518], ["H", 0.6667, 0.1667, 0.2518], ["H", 0.8333, 0.5, 0.2518], ["H", 0.0, 0.8333, 0.2518], ["H", 0.0, 0.3333, 0.2518], ["Ti", 0.8407, 0.349, 0.9392], ["Ti", 0.6854, 0.259, 0.8359], ["O", 0.6761, 0.3468, 0.6209], ["O", 0.1587, 0.5181, 0.6722], ["Ti", 0.1053, 0.0203, 0.7722], ["O", 0.4941, 0.5325, 0.6182], ["O", 0.4884, 0.884, 0.6682], ["O", 0.0152, 0.7123, 0.8458], ["Ti", 0.6726, 0.5437, 0.9418], ["Ti", 0.1825, 0.6673, 0.6431], ["Ti", 0.0318, 0.8835, 0.8484], ["O", 0.4505, 0.9241, 0.8683], ["Ti", 0.7499, 0.3382, 0.7653], ["Ca", 0.0072, 0.5686, 0.8836], ["Ti", 0.5853, 0.5487, 0.7019], ["O", 0.3167, 0.4979, 0.9199], ["O", 0.7764, 0.0231, 0.6747], ["O", 0.7571, 0.1296, 0.8449], ["Ti", 0.6551, 0.6464, 0.641], ["O", 0.705, 0.2266, 0.6733], ["O", 0.3943, 0.5481, 0.7006], ["O", 0.667, 0.8552, 0.9641], ["O", 0.6731, 0.2144, 0.9186], ["O", 0.9981, 0.495, 0.9648], ["Ca", 0.9974, 0.1723, 0.6511], ["O", 0.3756, 0.0578, 0.9115], ["O", 0.3473, 0.0597, 0.6893], ["O", 0.4748, 0.3623, 0.7153], ["O", 0.8156, 0.658, 0.9661], ["O", 0.2011, 0.1037, 0.7391], ["O", 0.6697, 0.3465, 0.9651], ["O", 0.0369, 0.6543, 0.7217], ["Ti", 0.8821, 0.6691, 0.728], ["O", 0.0092, 0.5242, 0.6232], ["O", 0.9673, 0.9136, 0.8147], ["O", 0.5593, 0.2288, 0.7634], ["O", 0.8072, 0.1355, 0.6216], ["O", 0.508, 0.5036, 0.9652], ["O", 0.673, 0.5699, 0.8682], ["Ti", 0.3054, 0.1927, 0.7077], ["O", 0.0026, 0.1147, 0.7729], ["Ti", 0.7213, 0.1356, 0.704], ["Ca", 0.8233, 0.4606, 0.6579], ["Ca", 0.9192, 0.6431, 0.8002], ["O", 0.2604, 0.108, 0.7961], ["O", 0.7091, 0.7207, 0.7275], ["O", 0.106, 0.6295, 0.7804], ["Ti", 0.9523, 0.2278, 0.7482], ["O", 0.5182, 0.0148, 0.621], ["O", 0.3255, 0.6665, 0.6214], ["O", 0.8491, 0.2351, 0.7796], ["Ti", 0.3124, 0.3353, 0.9356], ["O", 0.6691, 0.8305, 0.8471], ["O", 0.2028, 0.2124, 0.6793], ["Ti", 0.5101, 0.1717, 0.9396], ["O", 0.6802, 0.9104, 0.8989], ["O", 0.8176, 0.2909, 0.7299], ["O", 0.7958, 0.3943, 0.865], ["Ti", 0.6345, 0.9605, 0.8648], ["O", 0.5171, 0.1021, 0.819], ["Ca", 0.3233, 0.4373, 0.6542], ["Ti", 0.6458, 0.9749, 0.6431], ["O", 0.2178, 0.01, 0.8597], ["O", 0.518, 0.3616, 0.9195], ["O", 0.167, 0.8165, 0.6206], ["O", 0.5307, 0.2475, 0.8636], ["O", 0.8459, 0.0636, 0.7249], ["O", 0.8155, 0.6617, 0.6229], ["Ti", 0.6589, 0.4126, 0.8865], ["O", 0.5683, 0.4759, 0.6632], ["O", 0.1578, 0.3337, 0.621], ["O", 0.1669, 0.8384, 0.9651], ["O", 0.2036, 0.7875, 0.6724], ["O", 0.9542, 0.8788, 0.6975], ["O", 0.349, 0.1841, 0.9634], ["Ti", 0.1679, 0.7515, 0.7536], ["O", 0.8343, 0.1974, 0.9643], ["O", 0.1145, 0.3858, 0.7322], ["O", 0.9983, 0.9994, 0.6231], ["Ca", 0.1488, 0.9737, 0.9338], ["O", 0.916, 0.8626, 0.8814], ["Ti", 0.3803, 0.8971, 0.6961], ["O", 0.7558, 0.3851, 0.8071], ["Ca", 0.4911, 0.745, 0.9317], ["O", 0.3267, 0.9225, 0.7679], ["O", 0.1961, 0.6643, 0.9137], ["O", 0.9973, 0.9999, 0.9642], ["Ca", 0.84, 0.0398, 0.8082], ["O", 0.802, 0.5292, 0.7577], ["Ti", 0.1713, 0.5283, 0.9368], ["Ti", 0.4165, 0.0897, 0.7864], ["O", 0.3205, 0.1533, 0.6225], ["O", 0.5468, 0.0176, 0.7178], ["Ca", 0.8489, 0.03, 0.9366], ["O", 0.9869, 0.3822, 0.9163], ["O", 0.3036, 0.7384, 0.7231], ["O", 0.0228, 0.8213, 0.7609], ["O", 0.6662, 0.7384, 0.6747], ["Ca", 0.5039, 0.1991, 0.6504], ["Ti", 0.392, 0.0582, 0.8728], ["Ti", 0.2291, 0.5453, 0.7092], ["O", 0.3146, 0.6558, 0.9654], ["Ca", 0.142, 0.9597, 0.6548], ["O", 0.5043, 0.0345, 0.9645], ["Ti", 0.7227, 0.7539, 0.8807], ["Ti", 0.797, 0.883, 0.7027], ["O", 0.6626, 0.6739, 0.9175], ["O", 0.1857, 0.1923, 0.9168], ["O", 0.181, 0.3461, 0.9645], ["O", 0.8025, 0.5029, 0.9171], ["O", 0.6571, 0.8284, 0.6213], ["O", 0.7707, 0.5541, 0.6988]]}, "structure_after_r2scan": {"lattice_angstrom": [[9.228, 5.328, 0.0], [-9.228, 5.328, 0.0], [0.0, 0.0, 46.749]], "sites_fractional": [["Si", 0.9998, 0.4994, 0.5868], ["Si", 0.167, 0.8274, 0.5856], ["Si", 0.0009, 0.9974, 0.5877], ["Si", 0.1624, 0.3282, 0.5868], ["Si", 0.332, 0.6632, 0.5853], ["Si", 0.3292, 0.1637, 0.5877], ["Si", 0.4964, 0.4996, 0.5838], ["Si", 0.6661, 0.8325, 0.5854], ["Si", 0.5003, 0.0012, 0.5858], ["Si", 0.6679, 0.3333, 0.5866], ["Si", 0.8331, 0.6646, 0.5859], ["Si", 0.8289, 0.1611, 0.5863], ["C", 0.1659, 0.6623, 0.572], ["C", 0.3322, 0.9981, 0.5733], ["C", 0.1648, 0.164, 0.573], ["C", 0.3289, 0.4964, 0.5721], ["C", 0.4992, 0.8323, 0.573], ["C", 0.4986, 0.3317, 0.5735], ["C", 0.6672, 0.6666, 0.5724], ["C", 0.8335, 0.9974, 0.573], ["C", 0.6662, 0.1662, 0.5725], ["C", 0.8343, 0.4999, 0.5731], ["C", 0.0001, 0.8307, 0.5735], ["C", 0.9959, 0.3306, 0.5739], ["Si", 0.1662, 0.6655, 0.5321], ["Si", 0.3331, 0.9999, 0.5327], ["Si", 0.1663, 0.166, 0.5328], ["Si", 0.3318, 0.4988, 0.532], ["Si", 0.4998, 0.8333, 0.5323], ["Si", 0.4992, 0.3324, 0.5327], ["Si", 0.6673, 0.6672, 0.532], ["Si", 0.8337, 0.9997, 0.5325], ["Si", 0.6667, 0.1667, 0.5324], ["Si", 0.8338, 0.5001, 0.5325], ["Si", 0.0, 0.833, 0.5327], ["Si", 0.9989, 0.3327, 0.5329], ["C", 0.1667, 0.5, 0.519], ["C", 0.3333, 0.8333, 0.519], ["C", 0.1667, 1.0, 0.519], ["C", 0.3333, 0.3333, 0.519], ["C", 0.5, 0.6667, 0.519], ["C", 0.5, 0.1667, 0.519], ["C", 0.6667, 0.5, 0.519], ["C", 0.8333, 0.8333, 0.519], ["C", 0.6667, 1.0, 0.519], ["C", 0.8333, 0.3333, 0.519], ["C", 0.0, 0.6667, 0.519], ["C", 0.0, 0.1667, 0.519], ["Si", 0.1667, 0.5, 0.4785], ["Si", 0.3333, 0.8333, 0.4785], ["Si", 0.1667, 1.0, 0.4785], ["Si", 0.3333, 0.3333, 0.4785], ["Si", 0.5, 0.6667, 0.4785], ["Si", 0.5, 0.1667, 0.4785], ["Si", 0.6667, 0.5, 0.4785], ["Si", 0.8333, 0.8333, 0.4785], ["Si", 0.6667, 1.0, 0.4785], ["Si", 0.8333, 0.3333, 0.4785], ["Si", 0.0, 0.6667, 0.4785], ["Si", 0.0, 0.1667, 0.4785], ["C", 0.1667, 0.6667, 0.465], ["C", 0.3333, 0.0, 0.465], ["C", 0.1667, 0.1667, 0.465], ["C", 0.3333, 0.5, 0.465], ["C", 0.5, 0.8333, 0.465], ["C", 0.5, 0.3333, 0.465], ["C", 0.6667, 0.6667, 0.465], ["C", 0.8333, 0.0, 0.465], ["C", 0.6667, 0.1667, 0.465], ["C", 0.8333, 0.5, 0.465], ["C", 0.0, 0.8333, 0.465], ["C", 0.0, 0.3333, 0.465], ["Si", 0.1667, 0.6667, 0.4246], ["Si", 0.3333, 0.0, 0.4246], ["Si", 0.1667, 0.1667, 0.4246], ["Si", 0.3333, 0.5, 0.4246], ["Si", 0.5, 0.8333, 0.4246], ["Si", 0.5, 0.3333, 0.4246], ["Si", 0.6667, 0.6667, 0.4246], ["Si", 0.8333, 0.0, 0.4246], ["Si", 0.6667, 0.1667, 0.4246], ["Si", 0.8333, 0.5, 0.4246], ["Si", 0.0, 0.8333, 0.4246], ["Si", 0.0, 0.3333, 0.4246], ["C", 1.0, 0.5, 0.4113], ["C", 0.1667, 0.8333, 0.4113], ["C", 0.0, 0.0, 0.4113], ["C", 0.1667, 0.3333, 0.4113], ["C", 0.3333, 0.6667, 0.4113], ["C", 0.3333, 0.1667, 0.4113], ["C", 0.5, 0.5, 0.4113], ["C", 0.6667, 0.8333, 0.4113], ["C", 0.5, 1.0, 0.4113], ["C", 0.6667, 0.3333, 0.4113], ["C", 0.8333, 0.6667, 0.4113], ["C", 0.8333, 0.1667, 0.4113], ["Si", 1.0, 0.5, 0.3708], ["Si", 0.1667, 0.8333, 0.3708], ["Si", 0.0, 0.0, 0.3708], ["Si", 0.1667, 0.3333, 0.3708], ["Si", 0.3333, 0.6667, 0.3708], ["Si", 0.3333, 0.1667, 0.3708], ["Si", 0.5, 0.5, 0.3708], ["Si", 0.6667, 0.8333, 0.3708], ["Si", 0.5, 1.0, 0.3708], ["Si", 0.6667, 0.3333, 0.3708], ["Si", 0.8333, 0.6667, 0.3708], ["Si", 0.8333, 0.1667, 0.3708], ["C", 0.1667, 0.6667, 0.3573], ["C", 0.3333, 0.0, 0.3573], ["C", 0.1667, 0.1667, 0.3573], ["C", 0.3333, 0.5, 0.3573], ["C", 0.5, 0.8333, 0.3573], ["C", 0.5, 0.3333, 0.3573], ["C", 0.6667, 0.6667, 0.3573], ["C", 0.8333, 0.0, 0.3573], ["C", 0.6667, 0.1667, 0.3573], ["C", 0.8333, 0.5, 0.3573], ["C", 0.0, 0.8333, 0.3573], ["C", 0.0, 0.3333, 0.3573], ["H", 0.1667, 0.6667, 0.3344], ["H", 0.3333, 0.0, 0.3344], ["H", 0.1667, 0.1667, 0.3344], ["H", 0.3333, 0.5, 0.3344], ["H", 0.5, 0.8333, 0.3344], ["H", 0.5, 0.3333, 0.3344], ["H", 0.6667, 0.6667, 0.3344], ["H", 0.8333, 0.0, 0.3344], ["H", 0.6667, 0.1667, 0.3344], ["H", 0.8333, 0.5, 0.3344], ["H", 0.0, 0.8333, 0.3344], ["H", 0.0, 0.3333, 0.3344], ["Si", 0.0021, 0.5022, 0.0006], ["Si", 0.1667, 0.8333, 0.999], ["Si", 0.0007, 0.9992, 0.9989], ["Si", 0.1694, 0.334, 0.9997], ["Si", 0.3306, 0.666, 0.0001], ["Si", 0.335, 0.1683, 0.9997], ["Si", 0.5018, 0.5028, 0.0009], ["Si", 0.6676, 0.8387, 0.9985], ["Si", 0.4993, 0.0037, 0.0003], ["Si", 0.6674, 0.3364, 0.0014], ["Si", 0.8338, 0.6689, 0.0011], ["Si", 0.8343, 0.1722, 0.0005], ["C", 0.1665, 0.6673, 0.0137], ["C", 0.3333, 0.002, 0.0133], ["C", 0.1679, 0.1669, 0.0127], ["C", 0.3346, 0.5012, 0.0135], ["C", 0.4989, 0.8352, 0.0123], ["C", 0.5006, 0.3352, 0.0137], ["C", 0.6671, 0.6709, 0.0133], ["C", 0.8348, 0.0041, 0.0125], ["C", 0.6671, 0.1693, 0.0138], ["C", 0.8349, 0.5016, 0.0137], ["C", 0.0001, 0.8341, 0.0134], ["C", 0.0029, 0.3354, 0.0133], ["Si", 0.1665, 0.6667, 0.0538], ["Si", 0.333, 0.0002, 0.0536], ["Si", 0.1668, 0.1664, 0.0534], ["Si", 0.3335, 0.5001, 0.0538], ["Si", 0.4996, 0.8336, 0.0533], ["Si", 0.4997, 0.3333, 0.054], ["Si", 0.6666, 0.6679, 0.0537], ["Si", 0.8336, 0.0006, 0.0533], ["Si", 0.6665, 0.1669, 0.0541], ["Si", 0.8339, 0.5003, 0.0541], ["Si", 1.0, 0.8335, 0.0536], ["Si", 0.0008, 0.3335, 0.0538], ["C", 0.1667, 0.5, 0.0672], ["C", 0.3333, 0.8333, 0.0672], ["C", 0.1667, 1.0, 0.0672], ["C", 0.3333, 0.3333, 0.0672], ["C", 0.5, 0.6667, 0.0672], ["C", 0.5, 0.1667, 0.0672], ["C", 0.6667, 0.5, 0.0672], ["C", 0.8333, 0.8333, 0.0672], ["C", 0.6667, 1.0, 0.0672], ["C", 0.8333, 0.3333, 0.0672], ["C", 0.0, 0.6667, 0.0672], ["C", 0.0, 0.1667, 0.0672], ["Si", 0.1667, 0.5, 0.1077], ["Si", 0.3333, 0.8333, 0.1077], ["Si", 0.1667, 1.0, 0.1077], ["Si", 0.3333, 0.3333, 0.1077], ["Si", 0.5, 0.6667, 0.1077], ["Si", 0.5, 0.1667, 0.1077], ["Si", 0.6667, 0.5, 0.1077], ["Si", 0.8333, 0.8333, 0.1077], ["Si", 0.6667, 1.0, 0.1077], ["Si", 0.8333, 0.3333, 0.1077], ["Si", 0.0, 0.6667, 0.1077], ["Si", 0.0, 0.1667, 0.1077], ["C", 0.1667, 0.6667, 0.1212], ["C", 0.3333, 0.0, 0.1212], ["C", 0.1667, 0.1667, 0.1212], ["C", 0.3333, 0.5, 0.1212], ["C", 0.5, 0.8333, 0.1212], ["C", 0.5, 0.3333, 0.1212], ["C", 0.6667, 0.6667, 0.1212], ["C", 0.8333, 0.0, 0.1212], ["C", 0.6667, 0.1667, 0.1212], ["C", 0.8333, 0.5, 0.1212], ["C", 0.0, 0.8333, 0.1212], ["C", 0.0, 0.3333, 0.1212], ["Si", 0.1667, 0.6667, 0.1616], ["Si", 0.3333, 0.0, 0.1616], ["Si", 0.1667, 0.1667, 0.1616], ["Si", 0.3333, 0.5, 0.1616], ["Si", 0.5, 0.8333, 0.1616], ["Si", 0.5, 0.3333, 0.1616], ["Si", 0.6667, 0.6667, 0.1616], ["Si", 0.8333, 0.0, 0.1616], ["Si", 0.6667, 0.1667, 0.1616], ["Si", 0.8333, 0.5, 0.1616], ["Si", 0.0, 0.8333, 0.1616], ["Si", 0.0, 0.3333, 0.1616], ["C", 1.0, 0.5, 0.1749], ["C", 0.1667, 0.8333, 0.1749], ["C", 0.0, 0.0, 0.1749], ["C", 0.1667, 0.3333, 0.1749], ["C", 0.3333, 0.6667, 0.1749], ["C", 0.3333, 0.1667, 0.1749], ["C", 0.5, 0.5, 0.1749], ["C", 0.6667, 0.8333, 0.1749], ["C", 0.5, 1.0, 0.1749], ["C", 0.6667, 0.3333, 0.1749], ["C", 0.8333, 0.6667, 0.1749], ["C", 0.8333, 0.1667, 0.1749], ["Si", 1.0, 0.5, 0.2154], ["Si", 0.1667, 0.8333, 0.2154], ["Si", 0.0, 0.0, 0.2154], ["Si", 0.1667, 0.3333, 0.2154], ["Si", 0.3333, 0.6667, 0.2154], ["Si", 0.3333, 0.1667, 0.2154], ["Si", 0.5, 0.5, 0.2154], ["Si", 0.6667, 0.8333, 0.2154], ["Si", 0.5, 1.0, 0.2154], ["Si", 0.6667, 0.3333, 0.2154], ["Si", 0.8333, 0.6667, 0.2154], ["Si", 0.8333, 0.1667, 0.2154], ["C", 0.1667, 0.6667, 0.2289], ["C", 0.3333, 0.0, 0.2289], ["C", 0.1667, 0.1667, 0.2289], ["C", 0.3333, 0.5, 0.2289], ["C", 0.5, 0.8333, 0.2289], ["C", 0.5, 0.3333, 0.2289], ["C", 0.6667, 0.6667, 0.2289], ["C", 0.8333, 0.0, 0.2289], ["C", 0.6667, 0.1667, 0.2289], ["C", 0.8333, 0.5, 0.2289], ["C", 0.0, 0.8333, 0.2289], ["C", 0.0, 0.3333, 0.2289], ["H", 0.1667, 0.6667, 0.2518], ["H", 0.3333, 0.0, 0.2518], ["H", 0.1667, 0.1667, 0.2518], ["H", 0.3333, 0.5, 0.2518], ["H", 0.5, 0.8333, 0.2518], ["H", 0.5, 0.3333, 0.2518], ["H", 0.6667, 0.6667, 0.2518], ["H", 0.8333, 0.0, 0.2518], ["H", 0.6667, 0.1667, 0.2518], ["H", 0.8333, 0.5, 0.2518], ["H", 0.0, 0.8333, 0.2518], ["H", 0.0, 0.3333, 0.2518], ["Ti", 0.845, 0.3426, 0.9403], ["Ti", 0.6905, 0.224, 0.838], ["O", 0.6788, 0.338, 0.6209], ["O", 0.1635, 0.4994, 0.672], ["Ti", 0.1113, 0.9827, 0.7722], ["O", 0.4953, 0.5264, 0.6185], ["O", 0.4871, 0.8619, 0.6675], ["O", 0.0258, 0.6797, 0.8441], ["Ti", 0.6718, 0.5279, 0.9429], ["Ti", 0.1825, 0.6554, 0.6424], ["Ti", 0.0418, 0.8505, 0.8483], ["O", 0.4645, 0.8972, 0.8733], ["Ti", 0.7486, 0.2906, 0.767], ["Ca", 0.0081, 0.5468, 0.884], ["Ti", 0.5925, 0.5206, 0.6997], ["O", 0.3173, 0.4866, 0.9202], ["O", 0.7763, 0.9973, 0.6745], ["O", 0.7655, 0.0971, 0.8451], ["Ti", 0.6588, 0.6438, 0.6398], ["O", 0.6945, 0.1803, 0.671], ["O", 0.3997, 0.522, 0.7001], ["O", 0.669, 0.8505, 0.9639], ["O", 0.671, 0.2104, 0.9185], ["O", 0.9982, 0.4898, 0.965], ["Ca", 0.9999, 0.153, 0.6512], ["O", 0.3721, 0.0396, 0.9129], ["O", 0.3556, 0.0404, 0.6881], ["O", 0.4776, 0.3334, 0.7136], ["O", 0.8153, 0.6511, 0.966], ["O", 0.2042, 0.0591, 0.7384], ["O", 0.6683, 0.3422, 0.9654], ["O", 0.0352, 0.6261, 0.7215], ["Ti", 0.8691, 0.6153, 0.7306], ["O", 0.0093, 0.5151, 0.6229], ["O", 0.9787, 0.888, 0.8151], ["O", 0.5587, 0.1815, 0.7644], ["O", 0.8126, 0.1344, 0.6217], ["O", 0.509, 0.4983, 0.9652], ["O", 0.6806, 0.5366, 0.8691], ["Ti", 0.3078, 0.1638, 0.7075], ["O", 0.0097, 0.0793, 0.7714], ["Ti", 0.7187, 0.1012, 0.7043], ["Ca", 0.827, 0.4304, 0.6575], ["Ca", 0.9245, 0.5983, 0.801], ["O", 0.2677, 0.0793, 0.7957], ["O", 0.738, 0.6974, 0.726], ["O", 0.1037, 0.5817, 0.778], ["Ti", 0.9577, 0.1944, 0.7474], ["O", 0.5166, 0.0101, 0.6211], ["O", 0.3263, 0.6598, 0.6208], ["O", 0.8558, 0.1975, 0.7797], ["Ti", 0.3091, 0.3219, 0.9361], ["O", 0.669, 0.7902, 0.8486], ["O", 0.2115, 0.1926, 0.6792], ["Ti", 0.5068, 0.1625, 0.9406], ["O", 0.7082, 0.9011, 0.899], ["O", 0.8169, 0.2556, 0.7302], ["O", 0.7998, 0.3607, 0.8661], ["Ti", 0.6452, 0.9293, 0.8658], ["O", 0.518, 0.0626, 0.8211], ["Ca", 0.3264, 0.4134, 0.6533], ["Ti", 0.651, 0.9852, 0.6434], ["O", 0.2276, 0.9745, 0.8593], ["O", 0.5157, 0.3457, 0.9196], ["O", 0.1688, 0.8065, 0.6203], ["O", 0.5359, 0.2132, 0.8649], ["O", 0.8466, 0.0329, 0.7245], ["O", 0.8179, 0.6594, 0.6221], ["Ti", 0.6622, 0.3787, 0.889], ["O", 0.5753, 0.4598, 0.6617], ["O", 0.155, 0.3239, 0.6212], ["O", 0.1683, 0.8321, 0.9653], ["O", 0.2004, 0.7689, 0.6727], ["O", 0.9691, 0.8875, 0.6885], ["O", 0.3493, 0.1797, 0.9637], ["Ti", 0.1665, 0.7144, 0.7532], ["O", 0.8323, 0.1915, 0.965], ["O", 0.1152, 0.35, 0.7306], ["O", 0.0023, 0.9923, 0.6223], ["Ca", 0.1404, 0.9552, 0.9334], ["O", 0.9275, 0.8232, 0.8811], ["Ti", 0.3792, 0.8715, 0.6948], ["O", 0.7615, 0.3448, 0.808], ["Ca", 0.4977, 0.7316, 0.9317], ["O", 0.3229, 0.8793, 0.7707], ["O", 0.1937, 0.6508, 0.9137], ["O", 0.0006, 0.9955, 0.9643], ["Ca", 0.8567, 0.0143, 0.8087], ["O", 0.7958, 0.4818, 0.7596], ["Ti", 0.1748, 0.5196, 0.9377], ["Ti", 0.4179, 0.0485, 0.7887], ["O", 0.3249, 0.1567, 0.6224], ["O", 0.5468, 0.9864, 0.7184], ["Ca", 0.8542, 0.0297, 0.9376], ["O", 0.9886, 0.3667, 0.9175], ["O", 0.3026, 0.7081, 0.7221], ["O", 0.0208, 0.78, 0.7623], ["O", 0.6675, 0.7141, 0.6755], ["Ca", 0.5037, 0.1963, 0.6505], ["Ti", 0.3983, 0.0261, 0.8752], ["Ti", 0.2339, 0.517, 0.7083], ["O", 0.3186, 0.6516, 0.9652], ["Ca", 0.1481, 0.9509, 0.6532], ["O", 0.5057, 0.0299, 0.9651], ["Ti", 0.7308, 0.7199, 0.8807], ["Ti", 0.8096, 0.863, 0.7006], ["O", 0.6596, 0.6529, 0.9171], ["O", 0.1838, 0.1802, 0.9167], ["O", 0.1792, 0.3384, 0.9645], ["O", 0.8075, 0.4898, 0.9176], ["O", 0.6608, 0.8285, 0.6219], ["O", 0.7668, 0.5067, 0.6995]]}, "definitions": "The barrier for holes is the channel's valence edge less the insulator's, and that for electrons is the insulator's conduction edge less the channel's. By our own rule, the glass's valence edge passes over one filled level for every 20 anions, which in oxides usually puts it 0.2 to 0.7 eV under the highest, and with nitrogen can put it further. Its conduction edge passes over up to as many empty levels that are spread over fewer than ten atoms.", "run_times": ["r²SCAN and HSE06 on the channel's crystal (8 atoms): 8 s on 16 vCPUs (Intel Xeon).", "melt, quench and vibrations of the glass with PET-MAD, 6 runs (108 atoms): 1,785 to 2,761 s each on 4 vCPUs (AMD EPYC).", "r²SCAN relaxation of the glass in the DFT code, 6 runs (108 atoms): 298 to 961 s each on 16 vCPUs (Intel Xeon).", "levels of the glass in the DFT code, once with HSE06 and twice with dielectric-dependent PBE0, 6 runs (108 atoms): 415 to 753 s each on 16 vCPUs (Intel Xeon).", "melt and quench of the insulator on the channel with PET-MAD, 10 runs (280 atoms): 1,020 to 1,749 s each on 16 vCPUs (AMD EPYC, Intel Xeon).", "r²SCAN relaxation of the stack in the DFT code, 10 runs (376 atoms): 242 to 512 s each on 16 vCPUs (Intel Xeon)."]}